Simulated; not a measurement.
{"fragment": "Ru(CO)4", "formula": "RuC4O4", "covered_by": "CO*, 8 in the cell, or 7.9 a nm²", "face": "Ru(0001)", "about": "Part of a network of reactions for the thermal atomic layer deposition of Ru on itself. The slab was cut from the crystal at rev-vdW-DF2's lattice (a = 2.711, c = 4.276 Å), and is 6.4 Å thick, with its lowest 50% of atoms held. In rev-vdW-DF2's tests of this slab with Cl, CO and an adatom, a finer k-mesh than the energies' moved an energy of adsorption by up to 0.01 eV (0.5%), a wider cell (where the site was the same) by 0.01 eV (0.6%), and more held layers by 0.07 eV (3.3%), where the percentages are of those energies' mean size.", "method": "Plane-wave PAW DFT in our DFT code. rev-vdW-DF2 made the structures and vibrations, from starts that learned potentials proposed, and r²SCAN+rVV10, optB88-vdW and RPBE are single points on those structures. optB88-vdW is close kin to rev-vdW-DF2, so their agreement shows little. RPBE has no dispersion, so it binds large fragments too weakly, to the slab and to each other. A star marks what is adsorbed. Energies are electronic, with no zero-point energy unless they say so. PET-MAD ran with D3 dispersion. The slab is Ru64, with its lowest 32 atoms held, in a cell of 1.02 nm² by 25 Å, with a dipole correction. Its k-mesh is 2×2 shifted for structures and 3×3 shifted for energies, which are extrapolated from a Gaussian smearing of 0.2 eV. Each energy had a search for lower electronic states. rev-vdW-DF2's also tested for a magnet, and the other methods have spin only where it found one. In a bond or a structure the slab's atoms are marked (s) and the layer's (l), and z is from the slab's highest atom under the layer alone. Atoms count as bonded within 1.22 times the sum of their covalent radii plus 0.1 Å, and hollows of different stacking aren't told apart. Wavenumbers are with the slab held still, so by the reduced mass the stretch of a bond to one of its atoms is too low, by up to about half where that atom is much the lighter. The layer is held still too, so the stretch of a heavy atom's bond to one of its light atoms can be several times too low. The layer's copies are spectators, and whatever the equation names is added to them. Every structure has that same count, which stay whole on the slab but are arranged anew, and its energy is taken against the layer alone, as its own search arranged it, which needn't be the lowest way. What is added can squeeze the spectators into the rest of a small cell, which can cost more than on a wide face at this coverage. Only a metal atom that is added, bare or in a complex, may bond to spectators, and not if one of its ligands is their like. Any other bond to one counts as another species, and so as another step. Whether such a layer would form, or last at a process's temperature, isn't tested here.", "the_layer_alone_in_rev-vdW-DF2": {"copies_by_their_bonds": {"C to 1 Ru": 8}}, "known_errors": ["Against 9 binding energies of H, O and small molecules on Ru, Rh and Ir, derived from measurements, the mean absolute error was 0.33 eV (29% of the mean size) in rev-vdW-DF2, 0.49 (43%) in r²SCAN+rVV10, 0.33 (29%) in optB88-vdW and 0.29 (25%) in RPBE. In rev-vdW-DF2, all of them were too strong. RPBE's error is mostly that of NH₃ and two alkanes, which it binds too weakly or not at all. In rev-vdW-DF2, 7 differences between them of over 0.2 eV (0.61 on average) were 25% off, and 100% had the right sign. So rev-vdW-DF2 missed our pass mark (0.2 eV and 25%, with differences under 50% off and 85% right in sign). Trends between faces are barely tested. No measured case had a halogen, a precursor or a large ligand, or was on Mo or a compound.", "In all 26 whole reactions that were checked against tabulated enthalpies (of metal halides, carbonyls and RuO₄), all four methods put the way from the gaseous precursor to the film too far uphill, by a mean 1.6 to 1.9 eV a molecule (47% to 57% of the mean size). Their spread doesn't show this error, and how it's shared among the steps is unknown.", "That check is of clean faces. Among spectators only two values were checked, water's binding among O on Ru and CO's barrier to burning among O on Rh (with 0.44 of a layer, against the measured 0.5), and the mean absolute error was 0.18 eV (20% of the mean size) in rev-vdW-DF2, 0.33 (37%) in r²SCAN+rVV10, 0.18 (21%) in optB88-vdW and 0.27 (30%) in RPBE. These are too few for a pass.", "A lower arrangement may exist. A fragment that is no step's reactant has seldom had such a start.", "Of 161 random states and tops on covered faces, a search twice as long from another seed found one lower by over 0.1 eV for 29 (18%), by 1.12 eV at most, and only a higher one for 25. It found one for 1 of the 2 that had none.", "In 14 random cases with no spin in the narrower cells, VASP's r²SCAN+rVV10 gave the saddles' heights over their two ends within 0.008 eV of this program's on average (1.0% of their mean size), and 0.04 eV at worst."], "search": "The learned potential PET-MAD relaxed 56 starts, and then 32 changes to the lowest. The starts brought the free molecule down onto the layer or into a hole in it, or took its poses from the clean face, so a lower form may lie behind a barrier. Some were set aside, as it bonded to a spectator (7 starts). Another learned potential relaxed the lowest again. DFT relaxed 6 of the proposed structures. The given state is from one that was taken from the path of a step.", "reaction": "Ru(CO)4(g) → Ru(CO)4*", "its_energy_eV": {"covered": {"rev-vdW-DF2": -3.51, "r²SCAN+rVV10": -3.95, "optB88-vdW": -3.22, "RPBE": -0.32, "range": "3.63 eV, 132% of their mean size (0.73 eV without RPBE)", "signs": "agree"}, "clean": {"rev-vdW-DF2": -4.19, "r²SCAN+rVV10": -4.85, "optB88-vdW": -3.91, "RPBE": -2.11}}, "rise_from_the_clean_face_eV": {"rev-vdW-DF2": 0.67, "r²SCAN+rVV10": 0.9, "optB88-vdW": 0.68, "RPBE": 1.79, "range": "1.12 eV, 111% of their mean size (0.23 eV without RPBE)", "signs": "agree"}, "entrance": "PET-MAD pressed the molecule through the layer onto the slab and lifted it off in several ways, and DFT relaxed only the highest point of the lowest one or two, with the height of its centre held and springs that keep its bonds from stretching far, which can raise it. A point whose layer then moved by over 0.8 Å is passed over, so the easiest way in may be lower. It lay 4.2 Å from the slab, and at -0.06 eV against the free molecule in rev-vdW-DF2. So no clear barrier over the gas was seen, but the potential may hide one further in.", "in_rev-vdW-DF2": {"bonded": "Ru to 3 Ru; C to 3 Ru; C to 1 Ru", "bonded_on_the_clean_face": "Ru to 3 Ru; C to 2 Ru (×2); O to 1 Ru (×2); C to 3 Ru", "bonds_to_the_slab_Å": {"Ru1–Ru(s)": [2.72, 2.72, 2.95], "C2–Ru(s)": [2.08, 2.09, 2.13], "C6–Ru(s)": [2.03]}, "own_bonds_Å": {"Ru1–O3": 2.34, "C2–O3": 1.23, "Ru1–C4": 1.91, "C4–O5": 1.14, "Ru1–C6": 1.95, "C6–O7": 1.22, "Ru1–C8": 1.91, "C8–O9": 1.15}, "bader_charge_e": -0.45, "bader_charges_e": {"Ru1": 0.68, "C2": 0.5, "O3": -1.06, "C4": 1.0, "O5": -1.05, "C6": 0.62, "O7": -1.08, "C8": 0.99, "O9": -1.05}, "work_function_eV": {"the_layer_alone": 6.34, "with_it": 6.44}, "wavenumbers_cm-1": "58 65 70 78 92 97 142 149 207 211 245 325 359 373 390 402 416 432 434 452 483 507 584 1493 1564 2018 2055", "to_the_nearest_spectators_Å": ["C2–C(l) 2.92", "O7–C(l) 2.99", "O5–O(l) 3.02"], "structure_Å": "Ru1 0.00 0.00 2.21; C2 2.66 0.28 1.34; O3 2.31 0.18 2.52; C4 -0.16 1.46 3.44; O5 -0.27 2.31 4.19; C6 -1.90 -0.06 1.78; O7 -3.05 0.01 2.16; C8 -0.09 -1.24 3.66; O9 -0.19 -1.96 4.54; Ru(s) -1.31 -0.52 -0.11; Ru(s) 0.00 1.82 -0.11; Ru(s) 1.32 -0.51 -0.11; Ru(s) 2.72 1.87 -0.01; Ru(s) 4.07 -0.51 0.03; C(l) 2.44 3.18 1.55; C(l) -5.45 1.78 1.85; O(l) -0.03 4.89 2.64"}, "doubts": ["Some of these results are doubtful; see the notes after them."], "notes_on_the_results": {"doubts": ["Ru(CO)4* has a ligand that touches its Ru only by another atom than the usual C, which is 2.81 Å away.", "Ru(CO)4* on the clean face has a ligand that touches its Ru only by another atom than the usual C, which is 2.64 Å away.", "In rev-vdW-DF2 1 of 5 starts of Ru(CO)4* on the clean face didn't stay as they were. The lowest of those became Ru(CO)3* + CO*, 0.22 eV above the given state, which may be short-lived.", "On PET-MAD 18 of 112 starts of Ru(CO)4* on the clean face broke up, so it may split as it lands. Its state is only the lowest that stayed whole."]}, "run_times": ["a search for a fragment's layers with the learned potential PET-MAD (104 atoms): 2,716 s on 16 vCPUs (AMD EPYC).", "anneals by molecular dynamics, and relaxations with a learned potential, and not DFT (80 atoms): 136 s on one shared H100.", "relaxations with a learned potential, and not DFT, 2 runs (80 to 89 atoms): 2 to 3 s each on one shared H100.", "rev-vdW-DF2 relaxation of a slab in our DFT code, 10 runs (80 to 89 atoms): 74 to 545 s each on 16 vCPUs (AMD EPYC, Intel Xeon).", "rev-vdW-DF2 single point on a slab in our DFT code, with a search for lower electronic states, 7 runs (80 to 89 atoms): 51 to 546 s each on 16 vCPUs (AMD EPYC, Intel Xeon).", "a search for a fragment's poses with the learned potential PET-MAD (73 atoms): 1,491 s on 16 vCPUs (AMD EPYC).", "a search for a fragment's poses among spectators with the learned potential PET-MAD (89 atoms): 1,061 s on 16 vCPUs (Intel Xeon).", "r²SCAN+rVV10 single point on a slab in our DFT code, with a search for lower electronic states, 4 runs (80 to 89 atoms): 182 to 479 s each on 16 vCPUs (AMD EPYC).", "optB88-vdW single point on a slab in our DFT code, with a search for lower electronic states, 4 runs (80 to 89 atoms): 61 to 550 s each on 16 vCPUs (AMD EPYC, Intel Xeon).", "RPBE single point on a slab in our DFT code, with a search for lower electronic states, 4 runs (80 to 89 atoms): 66 to 537 s each on 16 vCPUs (AMD EPYC, Intel Xeon).", "rev-vdW-DF2 force constants of an adsorbate by finite differences in our DFT code, 2 runs (89 atoms): 494 to 838 s each on 16 vCPUs (Intel Xeon).", "rev-vdW-DF2 relaxation with a molecule's height held in our DFT code, with the learned potential PET-MAD choosing the steps, 2 runs (89 atoms): 206 to 1,069 s each on 16 vCPUs (AMD EPYC, Intel Xeon)."]}